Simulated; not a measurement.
{"material": "amorphous Ta₆₇Hf₂₇Zr₆ oxide", "family": "optical oxide films and glasses", "design": {"base": "Ta", "second": "Zr", "second_percent": 6, "third": "Hf", "third_percent": 27, "fourth": null, "fourth_percent": 0}, "nominal_atomic_percent": {"Hf": 8.1, "O": 70.01, "Ta": 20.09, "Zr": 1.8}, "method": "One cell of this glass, which learned potentials quenched from the melt and DFT then relaxed. One cell's values scatter about the glass's. Springs kept the hot anions from pairing. So fast a quench leaves more disorder than a real glass has, and the composition may really crystallise or unmix. VASP then calculated the cells in r²SCAN+rVV10 at one k-point, without spin. A cell counts as relaxed if no force is over 0.15 eV/Å. A learned potential proposes how the ions follow a strain or a field, and directions in which it slides are pinned. That can leave one cell's modulus a fifth too high. The moduli are Voigt's averages, an upper bound. Neighbours are counted within 1.32 times the cation's usual distance to its three nearest anions, and their means are over the cations. The mean bond length averages each kind of bond's median. The formation energy is from the elements' crystals and molecules, whose runs had their own cutoff and k-meshes, with no correction. The electrons' responses are plain r²SCAN's. The spectrum is of independent electrons on a finer mesh, with the empty bands raised by HSE06's shift. Tauc's line is fitted where α is 30,000 to 200,000 per cm, and no gap is given where it ends well below the cells' lowest transitions. The index is at 633 nm, from ε∞ in a finite field, with that spectrum's dispersion.", "check_against_measurements": {"summary": "Against measurements on dense films and bulk glasses of oxides and oxynitrides, this method's mean error, and its root-mean-square error in a change, were: density 1% low and 5% (45 cases); Young's modulus 18% low and 21% (29 cases); index 1% high and 3% (34 cases); dielectric constant κ 3% low and 37% (76 cases); Tauc gap 13% low and 23% (31 cases, and 1 with no value). Over amorphous materials of all sorts, they were 1% high and 2% for 50 bond lengths, and 1% high and 13% for 53 coordination numbers. No formation energy or thermal conductivity was compared.", "properties": {"density": {"bar": "met", "least_change_taken_as_resolved": "12%"}, "Young's modulus": {"bar": "missed, with an error in a change of 21% (23% among films), against a bar of 11% and 64% for predicting no change", "least_change_taken_as_resolved": "26%"}, "refractive index": {"bar": "missed, with an error in a change of 4.1% among films, against a bar of 3.5% and 19% for predicting no change", "least_change_taken_as_resolved": "7%"}, "dielectric constant κ": {"bar": "missed, with an error in a change of 37% (45% among films), against a bar of 15% and 90% for predicting no change", "least_change_taken_as_resolved": "57%"}, "Tauc gap": {"bar": "missed, with an error in a change of 23%, against a bar of 9% and 39% for predicting no change", "least_change_taken_as_resolved": "26%"}, "mean bond length": {"bar": "missed, with an error in a change of 2.7% among films, against a bar of 2% and 22% for predicting no change", "least_change_taken_as_resolved": "4%"}, "mean coordination number": {"bar": "missed, with an error in a change of 13% (15% among films), against a bar of 10% and 69% for predicting no change", "least_change_taken_as_resolved": "17%"}}}, "atoms_in_the_cell": {"Hf": 8, "O": 70, "Ta": 20, "Zr": 2}, "density_g_per_cm3": 7.909, "youngs_modulus_gpa": 115.567, "mean_coordination": 6.0, "mean_bond_length_angstrom": 2.02, "formation_energy_ev_per_atom": -3.231, "bulk_modulus_gpa": 83.89, "shear_modulus_gpa": 45.484, "failures": [], "structure_from_the_learned_potential": {"cubic_cell_side_angstrom": 11.122, "positions_angstrom": {"Hf": [[5.142, 2.903, 7.617], [0.07, 8.593, 7.973], [8.138, 7.551, 5.636], [5.33, 6.707, 4.12], [5.269, 6.304, 0.639], [6.073, 2.614, 3.932], [2.16, 7.705, 10.243], [0.222, 6.144, 2.027]], "O": [[5.998, 4.789, 3.302], [3.153, 2.584, 7.269], [4.137, 4.912, 7.804], [1.279, 4.407, 2.293], [7.453, 7.336, 7.654], [8.855, 9.043, 4.085], [10.619, 1.715, 9.701], [6.109, 8.564, 4.69], [7.957, 8.68, 0.252], [6.526, 4.339, 8.375], [4.414, 2.573, 2.729], [6.38, 6.513, 9.825], [4.606, 7.602, 7.696], [10.394, 2.825, 0.804], [3.703, 7.123, 5.159], [1.6, 7.521, 1.41], [3.332, 9.965, 6.225], [9.071, 0.399, 0.186], [7.638, 6.85, 3.646], [9.904, 8.477, 6.234], [10.031, 0.404, 4.894], [0.039, 10.188, 1.207], [10.856, 3.055, 4.37], [0.26, 4.004, 8.331], [0.006, 5.388, 0.133], [1.259, 7.686, 6.245], [9.267, 8.958, 8.728], [0.548, 6.47, 4.016], [0.715, 9.349, 3.644], [0.452, 1.71, 7.123], [0.176, 7.559, 9.849], [9.881, 7.641, 1.944], [5.97, 1.031, 7.588], [2.455, 9.461, 0.066], [3.822, 6.789, 10.646], [7.449, 10.064, 6.162], [6.801, 1.882, 1.865], [7.231, 2.445, 10.59], [1.495, 0.919, 0.005], [8.807, 0.836, 8.125], [2.719, 1.167, 4.888], [8.025, 4.128, 1.04], [1.804, 5.759, 9.109], [5.169, 0.344, 3.933], [9.373, 5.997, 5.505], [7.486, 1.08, 4.556], [2.198, 8.491, 8.387], [3.026, 10.387, 2.596], [9.385, 1.784, 2.716], [2.31, 3.134, 9.668], [7.131, 9.881, 2.501], [6.738, 9.647, 9.073], [9.038, 2.836, 6.482], [4.826, 2.279, 9.727], [7.974, 3.523, 3.977], [9.811, 4.918, 2.726], [1.552, 1.674, 2.542], [6.281, 6.074, 5.941], [5.511, 3.058, 5.709], [10.671, 6.537, 7.699], [2.862, 0.346, 8.645], [1.459, 4.838, 6.303], [7.303, 6.509, 1.335], [4.046, 1.207, 0.67], [0.251, 10.206, 9.281], [8.91, 6.37, 9.903], [4.759, 7.176, 2.303], [5.321, 4.309, 0.432], [0.61, 10.211, 6.477], [9.257, 4.017, 9.221]], "Ta": [[0.168, 6.128, 5.778], [3.114, 8.212, 6.618], [3.279, 1.062, 3.15], [7.901, 8.105, 9.541], [7.309, 10.936, 7.812], [5.802, 6.158, 7.768], [2.242, 4.253, 8.007], [10.146, 2.437, 8.066], [7.942, 5.056, 2.733], [5.523, 2.448, 0.482], [2.981, 1.468, 10.101], [10.594, 9.759, 4.925], [0.186, 2.968, 2.502], [1.63, 9.397, 1.762], [8.647, 2.035, 0.952], [8.167, 8.199, 2.092], [9.219, 2.137, 4.755], [6.673, 10.369, 4.238], [10.766, 5.599, 9.457], [10.957, 0.128, 10.678]], "Zr": [[2.126, 0.575, 6.751], [7.646, 4.674, 10.114]]}}, "structure_relaxed_by_dft": {"cubic_cell_side_angstrom": 11.006, "positions_angstrom": {"Hf": [[5.082, 2.782, 7.536], [0.011, 8.512, 7.854], [7.927, 7.506, 5.575], [5.213, 6.639, 4.042], [5.164, 6.237, 0.638], [6.094, 2.569, 3.872], [2.114, 7.637, 10.111], [0.293, 6.105, 2.064]], "O": [[5.971, 4.766, 3.212], [3.086, 2.524, 7.147], [4.064, 4.826, 7.658], [1.427, 4.43, 2.318], [7.368, 7.171, 7.552], [8.679, 9.172, 3.916], [9.802, 1.645, 9.915], [5.994, 8.481, 4.65], [8.052, 8.68, 0.165], [6.409, 4.248, 8.306], [4.48, 2.593, 2.558], [6.267, 6.48, 9.703], [4.528, 7.521, 7.649], [10.446, 2.904, 0.794], [3.606, 7.01, 5.107], [1.674, 7.434, 1.349], [3.286, 9.881, 6.105], [8.97, 0.209, 0.664], [7.509, 6.868, 3.565], [9.855, 8.218, 5.969], [10.064, 0.454, 4.816], [0.135, 10.004, 1.195], [10.922, 3.026, 4.428], [0.282, 3.826, 8.49], [0.07, 5.401, 0.155], [1.232, 7.534, 6.285], [9.003, 8.973, 8.395], [0.57, 6.489, 4.022], [0.809, 9.28, 3.59], [0.421, 1.555, 7.386], [0.116, 7.545, 9.729], [9.792, 7.539, 2.006], [5.877, 0.89, 7.405], [2.517, 9.431, 0.022], [3.743, 6.639, 10.469], [7.441, 9.779, 6.075], [6.85, 1.87, 1.832], [7.222, 2.454, 10.485], [1.315, 1.027, 10.842], [8.653, 0.785, 7.924], [2.7, 1.191, 4.793], [8.018, 4.162, 1.073], [1.744, 5.759, 8.93], [5.199, 0.463, 3.887], [9.133, 5.874, 5.348], [7.529, 1.041, 4.519], [2.139, 8.519, 8.312], [3.17, 10.24, 2.612], [9.398, 1.974, 2.702], [2.483, 3.144, 9.601], [6.839, 9.715, 2.373], [6.529, 9.475, 9.031], [9.056, 2.887, 6.474], [4.872, 2.101, 9.651], [7.924, 3.554, 4.025], [9.818, 4.815, 2.742], [1.605, 1.63, 2.427], [6.18, 6.005, 5.829], [5.483, 3.001, 5.645], [10.414, 6.444, 7.637], [2.903, 0.289, 8.525], [1.247, 4.717, 6.285], [7.189, 6.522, 1.272], [3.959, 1.116, 0.704], [0.079, 10.137, 9.166], [8.781, 6.324, 9.864], [4.565, 7.127, 2.256], [5.379, 4.254, 0.341], [0.559, 10.063, 6.4], [9.106, 4.031, 9.117]], "Ta": [[0.008, 6.07, 5.723], [3.055, 8.133, 6.561], [3.33, 1.062, 3.064], [7.795, 8.01, 9.398], [7.214, 10.676, 7.714], [5.687, 6.039, 7.664], [2.174, 4.189, 7.912], [9.924, 2.371, 8.11], [7.93, 5.066, 2.759], [5.482, 2.376, 0.545], [2.973, 1.397, 9.997], [10.5, 9.659, 4.797], [0.284, 2.999, 2.509], [1.768, 9.286, 1.744], [8.703, 2.041, 0.819], [8.081, 8.188, 1.993], [9.237, 2.179, 4.703], [6.672, 10.254, 4.15], [10.616, 5.531, 9.384], [10.729, 0.072, 10.651]], "Zr": [[2.109, 0.569, 6.663], [7.487, 4.653, 10.079]]}}, "run_times": ["melt and quench on the learned potential PET-MAD-S 1.6 (with VASP's single points, to correct its pressure), 6 runs (97 to 100 atoms): 6,221 to 8,912 s each on 4 vCPUs (AMD EPYC).", "r²SCAN+rVV10 relaxation in VASP, 6 runs (97 to 100 atoms): 401 to 3,791 s each on 16 vCPUs (AMD EPYC, Intel Xeon).", "r²SCAN response to a field in VASP, 4 runs (97 to 100 atoms): 1,507 to 2,448 s each on 16 vCPUs (AMD EPYC, Intel Xeon).", "r²SCAN+rVV10 force constants in VASP, 4 runs (97 to 100 atoms): 565 to 822 s each on 16 vCPUs (AMD EPYC, Intel Xeon).", "r²SCAN+rVV10 elastic constants in VASP, 6 runs (97 to 100 atoms): 974 to 1,823 s each on 16 vCPUs (AMD EPYC, Intel Xeon).", "HSE06 levels in VASP, 4 runs (97 to 100 atoms): 230 to 399 s each on 16 vCPUs (AMD EPYC, Intel Xeon).", "r²SCAN optical spectrum in VASP, 4 runs (97 to 100 atoms): 597 to 923 s each on 16 vCPUs (AMD EPYC, Intel Xeon)."]}